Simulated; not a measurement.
{"formula": "LiAuF2", "space_group": "R-3m", "property": "band gap", "method": {"name": "HSE06, without phonons or spin–orbit coupling, but for the values that name the coupling", "program": "dft", "known_error": "In our tests on 150 semiconductors to which it gave 1 to 4 eV, HSE06 missed the measured gap by 0.3 eV on average, and was up to about 1 eV too narrow in ionic ones."}, "notes": ["The change that spin–orbit coupling makes to the gap is from HSE06 made self-consistent with it.", "In our tests on 16 gaps under 4 eV, HSE06 with the coupling was 0.2 eV narrower than measured on average, and it can be 1 eV narrower in an ionic crystal.", "Coordinates of k are in the reciprocal axes of the conventional cell."], "structure": {"cell": {"a": 2.977, "c": 18.645}, "sites": [["Li", "3a", 0, 0, 0], ["Au", "3b", 0, 0, 0.5], ["F", "6c", 0, 0, 0.3892]], "relaxed_in": "r²SCAN", "starting_structure": "a calculated one, made by putting other elements into a structure from the Materials Project or the Crystallography Open Database and relaxing it with the learned potential PET-OMat"}, "values": {"band_gap_eV": 2.17, "gap_type": "indirect", "valence_top_at": "zone-boundary point k = (0, 0.5, 1)", "conduction_bottom_at": "Γ", "least_direct_gap_eV": 3.54, "least_direct_gap_at": "zone-boundary point k = (0, 0.5, 1)", "band_gap_with_spin_orbit_eV": 2.07, "least_direct_gap_with_spin_orbit_eV": 3.19}, "ground_state": {"method": "r²SCAN", "program": "dft", "energy_above_hull_meV_per_atom": 22, "band_gap_eV": 1.25, "band_gap_with_spin_orbit_eV": 1.17, "magnetic_order": "none"}, "run_times": {"this_property": ["HSE06 single point with band energies (4 atoms, 432 k-points, bands at 2 k-points): 6 s on 16 vCPUs (AMD EPYC).", "HSE06 single point (4 atoms, 100 k-points): 7 s on 16 vCPUs (Intel Xeon).", "HSE06+SOC single point (4 atoms, 100 k-points): 12 s on 16 vCPUs (Intel Xeon).", "Together these used 6.7 vCPU-minutes."]}}